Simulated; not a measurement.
{"material": "amorphous WO₃", "defect": "Ce in place of W", "method": "These results are calculated by density functional theory, in the hybrid HSE06 unless a key names another functional. The film is modelled by 6 periodic cells, with no surface, which were chosen from 7 for a low energy and a wide gap. First the learned potential PET-MAD-S 1.6 quenched them from the melt at about 70 K/ps, with springs to keep hot anions from pairing. r²SCAN then aged each by keeping whichever of over 100 local disturbances lowered it, and r²SCAN+rVV10 relaxed it to zero stress. Plain r²SCAN then relaxed its atoms once more. Each site is a random W atom of a cell. The film only relaxes about the defect, and isn't melted or annealed with it, so an impurity that was there during growth may be bonded otherwise. Our plane-wave PAW DFT code relaxed each charge at fixed volume and spin, first in r²SCAN (500 eV) from distorted starts and from the neighbouring charges' structures, and then in HSE06 (450 eV) from the best of those, at Γ. Spin–orbit coupling and zero-point motion are left out. Charged cells have Kumagai and Oba's correction, and vertical levels that of Gake et al., both in our own code, with the film's dielectric constants from perturbation theory in r²SCAN, at Γ in one to three of its cells.", "known_error": "In our tests, mostly on vacancies, H and main-group guests in oxides and nitrides, a site's thermodynamic level in HSE06 moved by 0.05 eV in VASP at the same structures (root mean square), by 0.2 in a cell four times as large, and by 0.2 with 60% more starts, which moved a mean of six sites by 0.1. Most hardly moved, and a few by 1 eV or more. Those starts moved HSE06's vertical levels by 0.4 eV, and formation energies in both HSE06 and r²SCAN by 0.2, apart from two sites in Si₃N₄. Where we compared them, HSE06's gaps of such cells lay from about 1.5 eV under measured ones (SiO₂ and AlN) to about 1 over (Nb₂O₅), so whether a level near an edge is in a real film's gap isn't settled.", "check_against_measurements": "In HSE06, eleven vertical levels in amorphous oxides were 0.9 eV from measured absorption, photoemission and detrapping energies (root mean square), which misses our bar of 0.6, though an absorption also has the attraction that these leave out. The error in a change was 1.2 eV, against 2.1 for predicting none. HSE06's thermodynamic levels in two silicate glasses failed against redox potentials in melts: under 80% of pairs were in order, and changes were worse than predicting none. A melt compensates each charge and these cells don't, and the errors follow the defect's charge, by about 1 eV for each unit.", "definitions": "A level is the Fermi level at which two relaxed charges are equal in energy, whatever barrier lies between them. A vertical level keeps the atoms of its first charge, and has no attraction between electron and hole. Each method's edges are its own highest filled and lowest empty levels of the same cell with nothing added. They can be tail states, and they and the film's own traps can lie on the miscoordinated atoms that a fast quench leaves. U is the level at which a charge gains an electron less that at which it loses one. It is given only at sites where every carrier is on or beside the defect, and the spin on the Ce changes in both steps with no bond between anions made or broken, so its mean needn't be the difference of the mean levels. A carrier counts as spread if under about half of it lies in a sphere of 15 atoms' volume. So small a cell can't hold a shallow, hydrogen-like state. A state with no unpaired electron is spin-restricted. Each method has its own state of each charge, which is the lowest that it found, except that one with a spread carrier has to be 0.7 eV lower to count, and one with a carrier trapped elsewhere 0.5 eV. Charges that weren't tried can be lower, as the film itself can trap further carriers. A bond is any contact within 0.45 Å of the covalent radii's sum that no third atom bridges at over 80°. Formation energies have the Fermi level at the method's own valence edge, and exchange atoms with fcc Ce and bcc W. They leave out what the glass itself gained, where undoing the defect shows a gain. If the Ce held all the change, its formal valence would be the charge plus 6. An atom's spin or share is that in its Voronoi cell.", "charges_tried": ["0", "−1", "−2", "−3"], "site": "2 of 6", "place_angstrom": [7.45, 0.43, 5.83], "bonds_of_the_W_that_was_there_in_r2scan": "O at 1.71, O at 1.87, O at 1.91, O at 1.95, O at 1.96, O at 2.30 Å", "the_host_cells_atoms_by_number_of_bonds_in_r2scan": {"O": {"1": 19, "2": 58, "3": 4}, "W": {"5": 15, "6": 12}}, "structure_before_relaxing_made_from_the_r2scan_host": {"lattice_angstrom": [[9.794, -2.125, -1.981], [-2.135, 13.825, -0.435], [-2.049, -0.356, 15.87]], "positions_angstrom": {"O1": [0.78, 3.39, 9.56], "O2": [3.49, 8.09, 4.12], "O3": [7.04, 2.74, 9.49], "O4": [1.78, 6.83, 13.03], "O5": [-0.27, 7.88, 4.5], "O6": [2.2, 2.24, 11.39], "O7": [0.36, 8.74, 12.01], "O8": [5.17, 2.15, 13.73], "O9": [0.74, 8.05, 9.53], "O10": [2.7, 1.98, 8.86], "O11": [0.16, 4.12, 12.23], "O12": [7.6, 4.04, 3.63], "O13": [1.6, 5.73, 10.34], "O14": [3.06, 12.86, 13.17], "O15": [6.7, 0.85, 7.59], "O16": [-3.79, 3.27, 6.78], "O17": [1.76, 8.35, 6.34], "O18": [1.14, 0.55, 2.62], "O19": [4.11, 7.85, 7.88], "O20": [4.82, 11.45, 7.98], "O21": [-0.67, 11.83, 12.25], "O22": [6.52, 8.84, 3.23], "O23": [2.65, 3.65, 4.34], "O24": [5.3, 9.58, 9.91], "O25": [6.31, 9.47, 0.43], "O26": [5.66, 7.58, 5.26], "O27": [7.62, 1.53, 2.69], "O28": [-0.51, 7.17, 7.31], "O29": [4.57, 9.78, -1.5], "O30": [6.61, 11.49, 11.21], "O31": [6.63, 1.05, 11.46], "O32": [2.16, 10.66, 11.9], "O33": [4.09, 12.03, 10.43], "O34": [2.71, 9.66, 9.32], "O35": [6.29, 10.6, 5.08], "O36": [6.04, -1.4, 5.83], "O37": [7.24, 10.96, 8.69], "O38": [0.91, 2.49, 6.71], "O39": [-0.95, 12.37, 6.04], "O40": [4.49, 6.76, 13.22], "O41": [4.12, 0.53, 11.91], "O42": [4.49, 6.75, 10.45], "O43": [-1.43, 12.28, 0.73], "O44": [1.27, 5.13, 7.83], "O45": [3.73, 10.32, 1.22], "O46": [3.11, 4.63, 12.0], "O47": [-1.84, 11.45, 8.54], "O48": [4.05, 9.77, 6.14], "O49": [-1.33, 9.64, 6.51], "O50": [4.67, 7.76, 1.75], "O51": [3.35, -2.22, 14.69], "O52": [6.8, 6.34, 3.0], "O53": [5.23, 2.81, 2.49], "O54": [-1.17, 12.67, 15.07], "O55": [3.34, 6.13, 5.99], "O56": [4.64, 10.45, 12.72], "O57": [8.07, -0.23, 9.7], "O58": [1.12, 7.19, -2.17], "O59": [-1.34, 3.92, 7.62], "O60": [4.84, 0.87, 9.53], "O61": [8.77, 12.58, -2.27], "O62": [6.22, 11.8, -0.82], "O63": [7.95, -0.48, 4.18], "O64": [2.14, -0.45, 10.26], "O65": [5.45, 3.62, 5.12], "O66": [0.21, 10.73, 9.99], "O67": [8.89, 9.77, 1.45], "O68": [9.02, -2.04, 2.27], "O69": [4.41, 5.65, 3.75], "O70": [6.64, -0.77, 1.62], "O71": [-0.5, 9.56, 14.3], "O72": [-0.48, 2.97, 0.3], "O73": [-2.44, 10.33, 10.89], "O74": [-2.66, 11.1, 14.05], "O75": [-1.06, 5.86, 9.65], "O76": [9.3, 0.35, 1.03], "O77": [1.97, 3.11, 1.66], "O78": [3.4, 3.76, 6.96], "O79": [1.06, 7.68, 15.47], "O80": [2.87, 8.23, 11.2], "O81": [6.25, 12.9, 6.28], "W82": [-1.37, 7.89, 5.78], "W83": [4.08, 8.39, 9.59], "W84": [7.8, 10.71, 0.57], "W85": [3.86, 4.46, 5.2], "W86": [0.3, 6.44, 8.84], "W87": [5.02, 11.34, 6.17], "W88": [3.14, 0.95, 10.46], "W89": [0.37, 7.89, 13.74], "W90": [-0.54, 11.38, 13.96], "W91": [6.66, 1.11, 9.43], "W92": [7.64, 9.24, 4.65], "W93": [8.11, -0.36, 2.34], "W94": [3.12, 11.07, 13.69], "W95": [0.65, 2.07, 1.54], "W96": [-1.53, 11.64, 10.33], "W97": [1.44, 4.02, 11.14], "W98": [1.84, 3.31, 7.85], "W99": [6.46, 2.58, 3.63], "W100": [1.38, 9.58, 10.7], "W101": [4.5, 9.05, 0.44], "W102": [3.37, 8.0, 5.96], "W103": [5.62, 11.82, 9.71], "W104": [3.34, 6.47, 12.02], "W105": [5.26, 7.28, 3.53], "W106": [-3.26, 12.57, 14.91], "W107": [5.8, 0.74, 13.03], "Ce108": [7.45, 0.43, 5.83]}}, "gap_in_hse06_ev": 3.94, "gap_in_r2scan_ev": 2.89, "levels": [{"charges": "0/−1", "above_valence_edge_in_hse06_ev": 2.28, "below_conduction_edge_in_hse06_ev": 1.66, "above_valence_edge_in_r2scan_ev": 1.38, "notes_on_hse06": ["Here the spin changes on the atoms beside the Ce, and hardly on the Ce itself."]}, {"charges": "−1/−2", "above_valence_edge_in_hse06_ev": 1.32, "below_conduction_edge_in_hse06_ev": 2.61, "above_valence_edge_in_r2scan_ev": 0.61, "notes_on_hse06": ["Here the spin changes on the atoms beside the Ce, and hardly on the Ce itself."]}, {"charges": "−2/−3", "above_valence_edge_in_hse06_ev": 3.16, "below_conduction_edge_in_hse06_ev": 0.77, "above_valence_edge_in_r2scan_ev": 2.69}, {"charges": "0/−2", "above_valence_edge_in_hse06_ev": 1.8, "below_conduction_edge_in_hse06_ev": 2.14, "above_valence_edge_in_r2scan_ev": 1.0}], "vertical_levels": [{"from_charge": "0", "to_charge": "−1", "above_valence_edge_in_hse06_ev": 4.01, "below_conduction_edge_in_hse06_ev": -0.07, "notes_on_hse06": ["Here it lies within the conduction band."]}, {"from_charge": "−1", "to_charge": "−2", "above_valence_edge_in_hse06_ev": 3.34, "below_conduction_edge_in_hse06_ev": 0.6}, {"from_charge": "−2", "to_charge": "−3", "above_valence_edge_in_hse06_ev": 4.27, "below_conduction_edge_in_hse06_ev": -0.34, "notes_on_hse06": ["Here it lies within the conduction band."]}, {"from_charge": "−3", "to_charge": "−2", "above_valence_edge_in_hse06_ev": 2.06, "below_conduction_edge_in_hse06_ev": 1.88}], "states_in_hse06": [{"charge": "0", "unpaired_electrons": 0, "carriers": "on or beside the defect", "lowest_of_the_charges_tried_at_fermi_levels": "below 1.80 eV", "formation_energy_in_r2scan_ev": -1.3, "bonds_of_the_added_Ce": "O at 2.07, O at 2.20, O at 2.24, O at 2.26, O at 2.39, O at 2.41, O at 2.44 Å", "new_bonds_between_anions": ["O16–O63 at 1.43 Å"], "other_minima": [{"uncorrected_energy_over_this_in_hse06_ev": 0.25, "unpaired_electrons": 0}], "unpaired_electrons_tried_in_either_method": [0, 2], "starts": {"HSE06": 3, "r²SCAN": 27}, "largest_force_ev_per_angstrom": 0.033, "relaxed_positions_of_atoms_that_moved_over_0.15_angstrom": {"O1": [-0.02, 3.07, 9.79], "O2": [3.9, 7.96, 4.33], "O3": [7.36, 2.71, 9.53], "O4": [1.84, 6.84, 13.2], "O5": [0.04, 8.02, 4.52], "O6": [2.24, 2.37, 10.96], "O8": [5.17, 2.11, 13.9], "O9": [0.48, 8.08, 9.65], "O10": [2.62, 1.45, 8.51], "O11": [0.33, 3.86, 12.38], "O12": [7.78, 4.34, 3.57], "O13": [0.37, 5.65, 10.3], "O15": [6.78, 0.84, 7.72], "O16": [-3.06, 3.2, 6.29], "O17": [1.98, 8.01, 6.36], "O18": [1.14, 0.73, 2.52], "O19": [4.1, 7.43, 8.12], "O20": [4.66, 11.53, 8.0], "O21": [-0.83, 11.76, 12.25], "O22": [6.62, 8.99, 3.16], "O23": [2.7, 4.07, 3.96], "O25": [6.25, 9.73, 0.54], "O26": [6.27, 7.51, 5.16], "O27": [8.23, 1.9, 2.56], "O28": [-0.71, 7.64, 7.37], "O30": [6.55, 11.34, 11.17], "O31": [6.55, 1.16, 11.52], "O32": [2.2, 10.47, 11.92], "O34": [2.66, 9.44, 9.36], "O35": [6.17, 10.4, 5.08], "O36": [5.84, -1.89, 5.74], "O38": [0.65, 2.87, 6.93], "O39": [-1.09, 12.89, 6.05], "O40": [4.47, 6.24, 13.43], "O41": [4.05, 0.67, 11.97], "O42": [4.69, 6.86, 10.78], "O44": [2.28, 4.22, 8.84], "O45": [3.66, 10.45, 1.3], "O46": [2.81, 4.83, 11.53], "O47": [-1.59, 11.61, 8.43], "O48": [4.32, 9.45, 6.52], "O49": [-0.97, 10.07, 6.16], "O50": [4.73, 7.92, 1.82], "O52": [7.11, 6.57, 2.71], "O53": [5.87, 3.08, 1.87], "O55": [3.83, 5.89, 5.99], "O57": [7.99, -0.28, 9.86], "O58": [1.18, 7.14, -2.02], "O59": [-1.05, 5.11, 8.17], "O60": [4.86, 1.14, 9.59], "O61": [8.86, 12.56, -2.4], "O63": [7.59, -0.01, 3.92], "O65": [5.48, 3.19, 4.61], "O67": [8.81, 10.07, 1.47], "O68": [8.96, -1.64, 2.17], "O69": [4.88, 5.63, 3.66], "O70": [6.8, -0.09, 1.12], "O72": [-0.4, 2.98, 0.14], "O73": [-2.46, 10.35, 10.63], "O75": [-2.15, 7.1, 9.74], "O76": [9.49, 0.6, 0.76], "O77": [2.19, 3.13, 1.3], "O78": [3.53, 3.33, 6.41], "O79": [1.07, 7.77, 15.6], "O80": [2.78, 8.02, 11.2], "O81": [6.22, 12.65, 6.19], "W82": [-1.16, 8.27, 5.66], "W83": [4.08, 8.26, 9.71], "W84": [7.75, 10.94, 0.5], "W85": [4.09, 4.44, 4.83], "W86": [-0.68, 6.71, 9.02], "W92": [7.76, 9.49, 4.61], "W93": [8.24, 0.07, 1.98], "W95": [0.83, 2.15, 1.27], "W97": [1.04, 4.03, 10.86], "W98": [2.26, 2.96, 7.64], "W99": [6.81, 2.88, 3.25], "W100": [1.29, 9.44, 10.7], "W101": [4.48, 9.2, 0.54], "W102": [3.63, 7.8, 6.17], "W104": [3.36, 6.4, 12.17], "W105": [5.59, 7.43, 3.52], "Ce108": [8.34, 0.83, 6.09]}}, {"charge": "−1", "unpaired_electrons": 1, "carriers": "on or beside the defect", "formation_energy_in_r2scan_ev": 0.08, "correction_included_in_hse06_ev": -0.05, "bonds_of_the_added_Ce": "O at 2.07, O at 2.22, O at 2.27, O at 2.28, O at 2.31, O at 2.44, O at 2.48 Å", "atoms_with_most_spin": [{"atom": "O16", "spin": 0.86, "from_the_added_atom_angstrom": 2.5, "bonds": "W at 1.97, Ce at 2.48 Å"}], "unpaired_electrons_tried_in_either_method": [1], "starts": {"HSE06": 3, "r²SCAN": 17}, "largest_force_ev_per_angstrom": 0.034, "relaxed_positions_of_atoms_that_moved_over_0.15_angstrom": {"O1": [0.11, 3.09, 9.81], "O2": [3.67, 8.12, 4.25], "O3": [7.42, 2.75, 9.7], "O5": [-0.02, 8.23, 4.52], "O6": [2.33, 2.39, 11.05], "O8": [5.19, 2.09, 13.95], "O9": [0.51, 8.09, 9.6], "O10": [2.72, 1.53, 8.58], "O11": [0.38, 3.86, 12.42], "O12": [7.97, 4.26, 3.38], "O13": [0.42, 5.68, 10.36], "O15": [6.9, 0.97, 7.79], "O16": [-3.22, 3.59, 6.61], "O17": [1.94, 8.2, 6.41], "O19": [4.11, 7.55, 8.05], "O20": [4.64, 11.57, 8.05], "O23": [2.73, 3.82, 4.12], "O26": [5.85, 7.51, 5.28], "O27": [7.94, 1.63, 2.58], "O28": [-0.72, 7.59, 7.37], "O31": [6.63, 1.12, 11.64], "O34": [2.66, 9.51, 9.33], "O36": [5.93, -1.64, 5.81], "O38": [0.85, 3.05, 7.01], "O39": [-1.06, 12.82, 5.94], "O40": [4.48, 6.44, 13.42], "O41": [4.1, 0.63, 12.02], "O42": [4.67, 6.89, 10.72], "O44": [2.43, 4.31, 9.01], "O46": [2.88, 4.85, 11.63], "O47": [-1.62, 11.73, 8.42], "O48": [4.29, 9.58, 6.45], "O49": [-1.19, 10.02, 6.31], "O52": [6.94, 6.5, 2.92], "O53": [5.69, 3.06, 2.02], "O55": [3.58, 6.0, 5.95], "O57": [8.04, -0.25, 9.9], "O59": [-0.95, 5.1, 8.21], "O60": [4.94, 1.16, 9.67], "O63": [8.27, -0.38, 4.15], "O64": [2.2, -0.43, 10.41], "O65": [5.64, 3.6, 4.7], "O69": [4.56, 5.74, 3.58], "O70": [6.66, -0.64, 1.8], "O73": [-2.46, 10.42, 10.61], "O75": [-2.1, 7.06, 9.79], "O76": [9.43, 0.26, 1.03], "O77": [2.06, 2.94, 1.58], "O78": [3.73, 3.47, 6.59], "O80": [2.77, 8.07, 11.15], "O81": [6.31, 12.68, 6.39], "W82": [-1.22, 8.23, 5.69], "W85": [4.05, 4.52, 4.89], "W86": [-0.64, 6.69, 9.05], "W91": [6.8, 1.2, 9.55], "W92": [7.71, 9.54, 4.62], "W97": [1.12, 4.06, 10.92], "W98": [2.43, 3.09, 7.76], "W99": [6.81, 2.87, 3.26], "W102": [3.57, 7.93, 6.09], "W105": [5.41, 7.46, 3.56], "Ce108": [8.45, 0.79, 6.09]}}, {"charge": "−2", "unpaired_electrons": 0, "lowest_of_the_charges_tried_at_fermi_levels": "above 1.80 eV and below 3.16 eV", "formation_energy_in_r2scan_ev": 0.7, "correction_included_in_hse06_ev": -0.02, "bonds_of_the_added_Ce": "O at 2.09, O at 2.22, O at 2.25, O at 2.29, O at 2.32, O at 2.35, O at 2.44 Å", "unpaired_electrons_tried_in_either_method": [0, 2], "starts": {"HSE06": 2, "r²SCAN": 15}, "largest_force_ev_per_angstrom": 0.041, "relaxed_positions_of_atoms_that_moved_over_0.15_angstrom": {"O1": [0.06, 3.11, 9.88], "O2": [3.67, 8.27, 4.24], "O3": [7.42, 2.73, 9.67], "O5": [-0.12, 8.08, 4.54], "O6": [2.3, 2.4, 11.07], "O8": [5.18, 2.08, 13.97], "O9": [0.49, 8.11, 9.6], "O10": [2.72, 1.59, 8.6], "O11": [0.38, 3.85, 12.49], "O12": [7.85, 4.16, 3.46], "O13": [0.4, 5.7, 10.45], "O15": [6.87, 0.89, 7.82], "O16": [-3.13, 3.65, 6.88], "O17": [1.93, 8.44, 6.39], "O18": [1.2, 0.4, 2.5], "O19": [4.01, 7.52, 8.05], "O20": [4.63, 11.58, 8.04], "O23": [2.74, 3.69, 4.13], "O24": [5.22, 9.56, 9.76], "O26": [5.76, 7.39, 5.27], "O27": [8.02, 1.61, 2.62], "O28": [-0.71, 7.53, 7.39], "O30": [6.54, 11.33, 11.15], "O31": [6.61, 1.13, 11.65], "O32": [2.16, 10.5, 11.88], "O34": [2.65, 9.52, 9.33], "O36": [5.99, -1.71, 5.77], "O38": [0.81, 3.11, 7.05], "O39": [-0.99, 12.67, 5.91], "O40": [4.48, 6.46, 13.43], "O41": [4.08, 0.64, 12.03], "O42": [4.65, 6.87, 10.72], "O44": [2.37, 4.36, 9.08], "O46": [2.87, 4.84, 11.68], "O47": [-1.62, 11.67, 8.41], "O48": [4.42, 9.54, 6.52], "O49": [-1.27, 9.89, 6.33], "O53": [5.45, 2.53, 2.42], "O56": [4.58, 10.32, 12.66], "O57": [8.03, -0.27, 9.93], "O59": [-0.94, 5.08, 8.29], "O60": [4.92, 1.15, 9.68], "O61": [8.7, 12.45, -2.36], "O63": [8.37, -0.46, 4.14], "O65": [5.57, 3.86, 4.75], "O67": [8.81, 9.66, 1.37], "O69": [4.33, 5.82, 3.5], "O70": [6.72, -0.64, 1.83], "O73": [-2.44, 10.39, 10.62], "O75": [-2.13, 7.06, 9.82], "O76": [9.5, 0.27, 1.0], "O77": [2.09, 2.93, 1.51], "O78": [3.67, 3.61, 6.64], "O80": [2.75, 8.06, 11.15], "O81": [6.34, 12.65, 6.42], "W82": [-1.32, 8.06, 5.72], "W85": [3.95, 4.59, 4.88], "W86": [-0.66, 6.67, 9.11], "W91": [6.79, 1.17, 9.56], "W92": [7.72, 9.44, 4.59], "W93": [8.28, -0.32, 2.37], "W95": [0.74, 1.95, 1.48], "W97": [1.08, 4.06, 10.97], "W98": [2.39, 3.16, 7.81], "W99": [6.76, 2.64, 3.49], "W100": [1.27, 9.48, 10.64], "W102": [3.51, 8.0, 6.06], "W103": [5.48, 11.78, 9.72], "W105": [5.35, 7.42, 3.55], "W106": [-3.36, 12.47, 14.83], "Ce108": [8.39, 0.77, 6.07]}}, {"charge": "−3", "unpaired_electrons": 1, "carriers": "on or beside the defect", "lowest_of_the_charges_tried_at_fermi_levels": "above 3.16 eV", "formation_energy_in_r2scan_ev": 3.39, "correction_included_in_hse06_ev": 0.03, "bonds_of_the_added_Ce": "O at 2.29, O at 2.36, O at 2.37, O at 2.39, O at 2.40, O at 2.49, O at 2.56, O at 2.99 Å", "atoms_with_most_spin": [{"atom": "Ce108", "spin": 0.98}], "unpaired_electrons_tried_in_either_method": [1], "starts": {"HSE06": 1, "r²SCAN": 12}, "largest_force_ev_per_angstrom": 0.045, "relaxed_positions_of_atoms_that_moved_over_0.15_angstrom": {"O1": [-0.06, 3.16, 9.98], "O2": [3.72, 8.32, 4.23], "O3": [7.4, 2.69, 9.6], "O5": [-0.12, 7.98, 4.58], "O6": [2.23, 2.42, 11.1], "O8": [5.15, 2.06, 14.06], "O9": [0.51, 8.15, 9.61], "O10": [2.68, 1.62, 8.63], "O11": [0.38, 3.91, 12.56], "O12": [7.85, 4.09, 3.56], "O13": [0.36, 5.76, 10.51], "O15": [6.7, 0.76, 7.89], "O16": [-3.41, 3.61, 6.69], "O17": [1.96, 8.56, 6.36], "O18": [1.22, 0.42, 2.49], "O19": [4.01, 7.53, 8.06], "O20": [4.69, 11.56, 8.06], "O23": [2.65, 3.76, 4.16], "O26": [5.77, 7.37, 5.27], "O27": [7.86, 1.63, 2.48], "O28": [-0.66, 7.52, 7.43], "O30": [6.56, 11.32, 11.16], "O31": [6.56, 1.17, 11.68], "O32": [2.19, 10.49, 11.9], "O35": [6.23, 10.45, 4.96], "O36": [6.23, -1.5, 5.83], "O38": [0.79, 3.11, 7.05], "O39": [-0.96, 12.61, 5.93], "O40": [4.49, 6.44, 13.43], "O41": [4.02, 0.68, 12.09], "O42": [4.66, 6.86, 10.72], "O44": [2.27, 4.38, 9.11], "O46": [2.87, 4.85, 11.68], "O47": [-1.65, 11.65, 8.43], "O48": [4.49, 9.55, 6.54], "O49": [-1.27, 9.83, 6.34], "O53": [5.33, 2.69, 2.31], "O56": [4.6, 10.29, 12.66], "O57": [8.02, -0.26, 9.98], "O59": [-1.07, 5.14, 8.35], "O60": [4.87, 1.19, 9.75], "O61": [8.7, 12.45, -2.38], "O62": [6.2, 11.69, -0.95], "O63": [8.28, -0.48, 4.01], "O64": [2.18, -0.41, 10.4], "O65": [5.5, 3.9, 4.73], "O68": [9.02, -2.07, 2.08], "O69": [4.26, 5.85, 3.49], "O73": [-2.41, 10.37, 10.66], "O75": [-2.16, 7.15, 9.86], "O76": [9.49, 0.28, 0.96], "O77": [2.09, 2.95, 1.48], "O78": [3.62, 3.67, 6.66], "O80": [2.75, 8.05, 11.14], "O81": [6.57, 12.48, 6.49], "W85": [3.89, 4.64, 4.89], "W86": [-0.71, 6.67, 9.16], "W87": [5.21, 11.37, 6.25], "W91": [6.74, 1.14, 9.6], "W92": [7.73, 9.39, 4.59], "W94": [3.02, 10.98, 13.59], "W95": [0.74, 1.95, 1.46], "W97": [1.02, 4.08, 11.0], "W98": [2.34, 3.19, 7.82], "W99": [6.62, 2.65, 3.42], "W100": [1.28, 9.47, 10.62], "W102": [3.54, 8.06, 6.05], "W103": [5.49, 11.77, 9.74], "W105": [5.37, 7.39, 3.54], "W106": [-3.35, 12.46, 14.83], "W107": [5.73, 0.72, 13.19], "Ce108": [8.22, 0.72, 6.04]}}]}